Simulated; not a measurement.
{"formula": "C12H10Cl2HgN2O4", "space_group": "P-1", "property": "effective masses", "method": {"name": "r²SCAN+rVV10 without spin–orbit coupling or phonons, as the bare bands' conductivity masses, averaged over each edge's carriers at 300 K", "program": "The DFT code and BoltzTraP2 26.3.1"}, "notes": ["A carrier's mass is the harmonic mean over directions.", "The distance to the next band is the least at one k-point, among the states within 0.1 eV of the edge.", "A density-of-states mass gives the effective density of states at 300 K, and can lie under the conductivity mass where a band isn't parabolic.", "Spin–orbit coupling on its heavy atoms can change the masses markedly.", "Values are capped at 50 mₑ. A heavier mass is only rough, and the interpolation's noise can make it far too light.", "Coordinates of k are in the reciprocal axes of the conventional cell.", "The remaining notes are on the crystal's structure and ground state.", "The gap in r²SCAN+rVV10 is typically 20 to 30% too narrow, by our tests."], "caution": "Some of these results are doubtful; see the notes after them.", "structure": {"cell": {"a": 3.726, "b": 6.483, "c": 14.311, "alpha": 98.81, "beta": 96.02, "gamma": 96.58}, "sites": [["N", "2i", 0.063, 0.22, 0.1547], ["H", "2i", 0.0647, 0.5219, 0.4089], ["H", "2i", 0.1355, 0.5282, 0.8958], ["H", "2i", 0.1411, 0.3217, 0.7345], ["H", "2i", 0.2606, -0.0189, 0.2154], ["H", "2i", 0.388, 0.1484, 0.536], ["Hg", "1a", 0, 0, 0], ["C", "2i", 0.0641, 0.4381, 0.3373], ["C", "2i", 0.0455, 0.5891, 0.8322], ["C", "2i", 0.0484, 0.475, 0.7417], ["C", "2i", 0.1728, 0.1354, 0.2299], ["C", "2i", 0.1786, 0.2391, 0.3228], ["C", "2i", 0.3113, 0.1338, 0.4012], ["O", "2i", 0.2777, 0.2293, 0.4871], ["O", "2i", 0.4463, 0.9683, 0.386], ["Cl", "2i", 0.4667, 0.7672, 0.0681]], "relaxed_in": "r²SCAN+rVV10", "starting_structure": "a measured one from the Crystallography Open Database"}, "values": {"electron_mass_mₑ": 5.8, "electron_masses_by_direction_mₑ": {"at 15° from b": 3.5, "at 17° from the normal to the bc plane": 4.5, "normal to the ab plane": "over 50"}, "electron_density_of_states_mass_mₑ": 5.0, "effective_density_of_conduction_states_at_300_K_per_cm3": 2.8e+20, "conduction_bottom_at": "zone-boundary point k = (0, 0.5, 0)", "distance_to_the_next_conduction_band_eV": 0.1, "hole_mass_mₑ": 2.1, "hole_masses_by_direction_mₑ": {"along a": 0.72, "at 7° from b": "over 50", "normal to the ab plane": "over 50"}, "hole_density_of_states_mass_mₑ": 5.7, "effective_density_of_valence_states_at_300_K_per_cm3": 3.4e+20, "valence_top_at": "Γ", "distance_to_the_next_valence_band_eV": 0.05}, "ground_state": {"method": "r²SCAN+rVV10", "program": "dft", "energy_above_hull_meV_per_atom": 214, "magnetic_order": "none"}, "notes_on_the_results": {"notes": ["Electrons, whose edge lies at the zone-boundary point k = (0, 0.5, 0): 3.48 mₑ at 15° from b, 4.47 at 17° from the normal to the bc plane and 170 normal to the ab plane, with a harmonic mean of 5.81. Their density-of-states mass, with all bands and valleys, is 4.96 mₑ. At the edge's own wavevector, the next band lies 0.17 eV higher. Among the states within 0.1 eV of the edge, that vertical distance falls to about 0.10 eV.", "Holes, whose edge lies at Γ: 0.72 mₑ along a, 110 at 7° from b and over 9600 normal to the ab plane, with a harmonic mean of 2.14. Their density-of-states mass, with all bands and valleys, is 5.73 mₑ. At the edge's own wavevector, the next band lies 0.13 eV lower. Among the states within 0.1 eV of the edge, that vertical distance falls to about 0.05 eV.", "The remaining notes are on the crystal's structure and ground state.", "Its volume ends 7% smaller than in the measured structure from which it began. The calculation leaves out thermal and zero-point expansion."], "on_the_method": {"known_error": "We have no test on bands as narrow as its electrons', whose masses depend strongly on the functional, and whose real carriers often hop as small polarons, while in our tests the holes' masses of nine semiconductors were 13% off HSE06's."}}, "run_times": {"this_property": ["r²SCAN+rVV10 single point with band energies, 6 runs (31 atoms, 30 k-points): from 7 s (bands at 1 k-point) to 28 s (bands at 320 k-points) on 16 vCPUs (AMD EPYC), summing to 2.1 min.", "BoltzTraP2, band interpolation and Boltzmann transport (31 atoms, 4 bands, 628 irreducible k-points): 10 s on 4 vCPUs (AMD EPYC).", "Together these used 34 vCPU-minutes."]}}